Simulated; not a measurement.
{"material": "amorphous SiO₂/largely crystalline HfO₂ with an oxide layer of 75% Yb and 25% Mg", "family": "dipole layers between amorphous silica and largely crystalline hafnia", "design": {"dopant": "Mg", "codopant": "Yb", "share": 75}, "added_cations_1e14_per_cm2": {"Mg": 1.81, "Yb": 5.44}, "method": "Learned potentials made this structure. NEP89 quenched the two films, and PET-MAD relaxed them, and then, with every mass set to 25 u, melted the middle of the stack at 5000 K, held it at 3200 K for 4.5 ps, cooled it to 1400 K in 9 ps and then to 100 K, and relaxed it. r²SCAN in VASP at 420 eV (PAW, Γ point, dipole correction) then relaxed it for up to 12 steps, towards 0.12 eV/Å. Atoms tagged 0 stayed where the potentials put them, and those tagged 2 moved as one body. A threshold shift is the vacuum step of a blank, which is the same stack with a layer of HfO₂, less this stack's. The learned potential is poor for open 4f shells, so it melted Lu in place of Yb, and only the DFT relaxation tells the two apart. There Yb is trivalent, with its 4f electrons held in the core, so their levels are left out of the gap. Our DFT code has no PAW file of Eu, Gd or Yb with 4f in the core, so VASP calculated these cells. The undoped ones are our DFT code's.", "check_against_measurements": "This method missed its check: for six elements, differences between mean shifts were 0.32 V off, where 0.25 was allowed and predicting no change gives 0.44. That supports a large change's direction, and not its size. The other quantities are unchecked. No measured shift was compared for Yb.", "limits": "There is no silicon channel, gate metal or fixed charge, and the layer was put at the interface by hand. The potentials have no explicit long-range electrostatics. PET-MAD's energies favour large dipoles more than r²SCAN's do, so it probably exaggerates differences between layers. The slab's free faces can set its gap. The melt's height is fixed by an assumed volume for each oxide, which the added thickness mostly repeats.", "note": "This is one small glass. Its step scatters from glass to glass by 0.6 to 1.2 V, depending on the layer, so only the mean of many is a prediction. A state's shares are of its weight inside VASP's PAW spheres, and another division would give other shares.", "zero_of_the_shifts": "The blank only adds HfO₂ to HfO₂, which should shift nothing, yet its vacuum step lies 0.26 ± 0.05 V from that of the stack with no layer, for an unknown cause. So the zero of these shifts is unsure by about that much, and those from the blank were mostly more negative than the measured ones.", "threshold_shift_of_all_cells_V": {"mean": -0.277, "standard_error": 0.067, "cells": 126, "mean_from_the_stack_with_no_layer": -0.003}, "r2SCAN": {"vacuum_step_hafnia_less_silica_eV": -1.244, "slab_gap_eV": 4.204, "highest_filled_state_shares": {"O": 0.99, "Si": 0.01, "Hf": 0.0, "Yb": 0.0, "Mg": 0.0}, "lowest_empty_state_shares": {"O": 0.13, "Si": 0.0, "Hf": 0.86, "Yb": 0.0, "Mg": 0.0}, "threshold_shift_V": -0.138, "largest_force_left_eV_per_angstrom": 0.111, "dopants": {"Mg": {"effective_coordination_number": 4.4, "oxygen_bond_angstrom": 1.991, "share_of_its_oxygens_on_Si": 0.67, "share_of_its_oxygens_on_Hf": 0.33}, "Yb": {"effective_coordination_number": 4.97, "oxygen_bond_angstrom": 2.187, "share_of_its_oxygens_on_Si": 0.64, "share_of_its_oxygens_on_Hf": 0.44}}, "Si_O_Si_bridges": 39, "oxygens_on_one_Si": 18, "O_O_bonds": 0}, "structure_from_the_learned_potentials": {"cell_angstrom": [10.5, 10.5, 29.0], "elements": "O O O O O O O O Si O Si O O O Si O Si O O Si O Si O O Si Si Si O O O Si O O O Si O Si O O O Si O O O O O O O O Si Si Si Si O Si O O O O Si O O Si O Si O Si O O O Si Si Hf O O Hf Hf O O O O Hf O O O O O Hf O Hf O O O O Hf O O Hf O Hf O Hf O O O O O O Hf O O O O Hf Hf Hf O Hf O O Hf O O O Hf O Hf O O O Hf Hf O O Hf O Hf O O O Hf O Hf O Yb O O Yb O O O O Mg O O O O Yb Yb Yb Mg O Yb", "tags": "0010101011011011001010000001111001010101011010001010001011110011101010112121222212122121111211212112121222112222121121221121221221221121111212111111111111111111111", "positions_angstrom": [[5.346, 7.885, 5.611], [6.791, 5.822, 6.011], [5.664, 0.627, 9.745], [0.037, 2.566, 6.826], [5.814, 1.725, 12.151], [3.437, 4.273, 8.245], [8.779, 0.263, 16.889], [1.665, 0.792, 5.858], [2.719, 7.33, 10.646], [8.225, 0.188, 10.445], [1.586, 2.216, 6.621], [7.276, 4.788, 10.103], [9.894, 1.675, 15.034], [2.336, 8.826, 7.357], [7.03, 10.322, 9.432], [1.728, 3.432, 10.163], [7.77, 0.373, 6.459], [4.191, 5.452, 5.987], [8.131, 8.201, 13.036], [1.474, 7.513, 7.833], [7.857, 4.772, 12.798], [8.383, 5.905, 6.281], [7.542, 0.557, 8.055], [5.347, 9.317, 7.807], [9.937, 8.491, 6.07], [5.214, 8.133, 8.922], [2.143, 9.734, 5.996], [10.163, 9.479, 14.294], [2.848, 5.912, 11.409], [1.682, 7.245, 9.398], [9.566, 0.858, 11.053], [5.153, 6.782, 8.006], [8.458, 3.424, 8.146], [2.04, 0.974, 15.923], [2.932, 2.97, 9.06], [3.75, 0.352, 11.638], [5.375, 6.476, 6.409], [4.065, 8.015, 10.028], [8.534, 5.994, 7.906], [2.074, 8.246, 11.84], [9.028, 3.075, 6.648], [3.395, 2.317, 13.809], [9.92, 4.872, 9.877], [8.937, 9.77, 6.16], [6.64, 8.704, 9.614], [9.098, 7.178, 5.534], [3.725, 9.862, 5.555], [1.899, 6.135, 7.054], [5.431, 4.468, 12.405], [8.52, 4.809, 9.016], [6.6, 7.624, 12.981], [2.922, 4.879, 6.815], [5.168, 9.394, 6.178], [10.449, 7.977, 7.525], [7.674, 9.748, 16.369], [0.84, 8.941, 5.292], [6.458, 6.717, 11.633], [9.755, 2.471, 10.754], [2.116, 7.442, 15.179], [0.213, 3.772, 10.8], [6.382, 10.398, 5.745], [2.355, 1.893, 8.007], [10.216, 0.58, 13.889], [4.047, 2.588, 10.2], [2.582, 1.084, 14.421], [8.192, 1.866, 5.951], [4.848, 1.297, 10.945], [2.261, 3.598, 6.023], [0.401, 0.1, 10.708], [8.988, 4.465, 5.796], [9.162, 8.172, 14.269], [6.802, 5.13, 11.629], [3.97, 2.455, 23.283], [6.344, 6.598, 14.273], [2.681, 4.208, 23.653], [5.405, 7.717, 18.234], [1.304, 4.207, 22.183], [0.182, 9.457, 21.887], [7.962, 5.95, 21.693], [7.956, 9.452, 21.692], [7.705, 3.802, 15.196], [3.967, 9.455, 23.284], [6.39, 5.878, 18.08], [5.435, 5.956, 21.886], [5.121, 7.705, 23.704], [6.764, 4.06, 19.857], [2.708, 9.455, 21.701], [2.592, 2.589, 19.518], [9.364, 2.796, 17.64], [2.943, 5.804, 15.99], [6.811, 2.407, 17.741], [7.926, 7.704, 23.645], [9.324, 0.676, 19.592], [1.216, 9.65, 17.642], [1.304, 7.708, 22.185], [9.617, 8.463, 19.314], [2.676, 0.705, 23.655], [0.82, 9.434, 19.519], [1.514, 7.659, 20.072], [3.972, 5.955, 23.281], [2.909, 5.178, 14.05], [6.556, 4.206, 22.178], [4.406, 9.622, 17.809], [10.367, 7.708, 23.708], [5.123, 4.206, 23.706], [2.678, 7.708, 23.657], [3.936, 4.382, 19.221], [9.247, 5.963, 18.007], [9.215, 9.455, 23.276], [2.712, 5.959, 21.7], [0.185, 2.457, 21.887], [5.431, 9.457, 21.888], [1.903, 5.712, 17.746], [9.217, 2.456, 23.277], [5.629, 0.678, 18.051], [8.33, 2.503, 19.447], [5.118, 0.706, 23.708], [2.681, 6.016, 19.624], [7.925, 0.708, 23.641], [10.365, 0.706, 23.705], [0.104, 4.5, 17.816], [6.954, 7.708, 19.954], [7.928, 4.208, 23.654], [4.209, 7.258, 19.613], [6.548, 0.707, 22.176], [7.959, 2.464, 21.693], [8.081, 9.531, 19.622], [0.188, 5.958, 21.892], [10.37, 4.204, 23.707], [1.529, 4.286, 20.092], [1.302, 0.707, 22.183], [9.217, 5.954, 23.279], [4.855, 4.515, 16.118], [1.6, 0.799, 20.028], [6.551, 7.707, 22.175], [6.974, 9.23, 17.807], [6.137, 4.689, 14.423], [6.589, 0.641, 19.835], [4.28, 2.029, 18.422], [2.71, 2.453, 21.701], [7.998, 5.803, 19.475], [5.432, 2.457, 21.888], [5.499, 4.025, 18.086], [9.31, 4.168, 19.784], [5.347, 0.252, 13.585], [0.523, 4.321, 12.337], [6.472, 0.215, 15.755], [0.31, 1.166, 17.105], [1.434, 2.782, 17.979], [8.213, 8.442, 15.598], [9.993, 6.776, 14.105], [4.157, 7.222, 16.733], [1.953, 10.199, 11.689], [1.298, 0.745, 13.392], [3.514, 10.224, 14.478], [9.221, 0.849, 12.672], [5.619, 8.851, 13.018], [1.569, 6.691, 13.263], [2.848, 9.183, 16.303], [9.594, 4.518, 14.157], [8.171, 2.161, 16.186], [0.357, 4.583, 15.849], [3.275, 3.964, 12.318]]}, "structure_after_r2SCAN": {"cell_angstrom": [10.5, 10.5, 29.0], "elements": "O O O O O O O O Si O Si O O O Si O Si O O Si O Si O O Si Si Si O O O Si O O O Si O Si O O O Si O O O O O O O O Si Si Si Si O Si O O O O Si O O Si O Si O Si O O O Si Si Hf O O Hf Hf O O O O Hf O O O O O Hf O Hf O O O O Hf O O Hf O Hf O Hf O O O O O O Hf O O O O Hf Hf Hf O Hf O O Hf O O O Hf O Hf O O O Hf Hf O O Hf O Hf O O O Hf O Hf O Yb O O Yb O O O O Mg O O O O Yb Yb Yb Mg O Yb", "tags": "0010101011011011001010000001111001010101011010001010001011110011101010112121222212122121111211212112121222112222121121221121221221221121111212111111111111111111111", "positions_angstrom": [[5.346, 7.885, 5.611], [6.791, 5.822, 6.011], [5.673, 0.633, 9.69], [0.037, 2.566, 6.826], [5.896, 1.759, 12.058], [3.437, 4.273, 8.245], [8.904, 0.207, 16.769], [1.665, 0.792, 5.858], [2.72, 7.334, 10.61], [8.244, 0.162, 10.414], [1.586, 2.216, 6.621], [7.226, 4.75, 10.007], [10.001, 1.585, 14.922], [2.336, 8.826, 7.357], [7.036, 10.309, 9.417], [1.736, 3.431, 10.142], [7.77, 0.373, 6.459], [4.191, 5.452, 5.987], [8.214, 8.139, 12.809], [1.474, 7.513, 7.833], [7.85, 4.773, 12.653], [8.383, 5.905, 6.281], [7.542, 0.557, 8.055], [5.347, 9.317, 7.807], [9.937, 8.491, 6.07], [5.214, 8.133, 8.922], [2.143, 9.734, 5.996], [10.279, 9.416, 14.063], [2.858, 5.91, 11.344], [1.661, 7.245, 9.392], [9.608, 0.834, 10.951], [5.153, 6.782, 8.006], [8.458, 3.424, 8.146], [2.14, 0.946, 15.759], [2.932, 2.97, 9.06], [3.796, 0.374, 11.58], [5.375, 6.476, 6.409], [4.051, 8.041, 10.005], [8.534, 5.994, 7.906], [2.085, 8.257, 11.795], [9.028, 3.075, 6.648], [3.504, 2.332, 13.708], [9.912, 4.88, 9.878], [8.937, 9.77, 6.16], [6.64, 8.699, 9.608], [9.098, 7.178, 5.534], [3.725, 9.862, 5.555], [1.899, 6.135, 7.054], [5.417, 4.467, 12.287], [8.52, 4.809, 9.016], [6.663, 7.61, 12.826], [2.922, 4.879, 6.815], [5.168, 9.394, 6.178], [10.449, 7.977, 7.525], [7.791, 9.75, 16.165], [0.84, 8.941, 5.292], [6.435, 6.712, 11.484], [9.771, 2.451, 10.658], [2.236, 7.441, 15.048], [0.215, 3.753, 10.751], [6.382, 10.398, 5.745], [2.355, 1.893, 8.007], [10.333, 0.537, 13.746], [4.063, 2.608, 10.179], [2.691, 1.075, 14.267], [8.192, 1.866, 5.951], [4.888, 1.322, 10.89], [2.261, 3.598, 6.023], [0.449, 0.098, 10.572], [8.988, 4.465, 5.796], [9.235, 8.147, 14.052], [6.762, 5.122, 11.51], [4.17, 2.488, 22.974], [6.418, 6.575, 14.112], [2.881, 4.241, 23.344], [5.568, 7.726, 17.996], [1.504, 4.24, 21.875], [0.382, 9.49, 21.578], [8.162, 5.983, 21.384], [8.157, 9.485, 21.383], [7.765, 3.748, 15.009], [4.167, 9.488, 22.975], [6.551, 5.894, 17.826], [5.635, 5.989, 21.577], [5.321, 7.738, 23.396], [6.937, 4.089, 19.593], [2.908, 9.488, 21.392], [2.75, 2.628, 19.232], [9.498, 2.79, 17.411], [3.126, 5.813, 15.815], [6.948, 2.411, 17.511], [8.126, 7.737, 23.336], [9.524, 0.698, 19.327], [1.335, 9.627, 17.419], [1.504, 7.741, 21.876], [9.777, 8.452, 19.122], [2.876, 0.738, 23.346], [0.97, 9.448, 19.284], [1.707, 7.689, 19.78], [4.172, 5.988, 22.972], [2.97, 5.169, 13.927], [6.756, 4.24, 21.87], [4.558, 9.642, 17.592], [10.567, 7.741, 23.4], [5.323, 4.239, 23.397], [2.878, 7.741, 23.348], [4.085, 4.406, 18.945], [9.411, 6.01, 17.731], [9.415, 9.488, 22.967], [2.912, 5.992, 21.391], [0.385, 2.491, 21.578], [5.631, 9.491, 21.58], [2.029, 5.706, 17.495], [9.417, 2.49, 22.968], [5.768, 0.698, 17.833], [8.487, 2.525, 19.189], [5.318, 0.74, 23.399], [2.845, 6.039, 19.341], [8.125, 0.741, 23.332], [10.565, 0.739, 23.396], [0.233, 4.508, 17.584], [7.121, 7.746, 19.676], [8.128, 4.242, 23.345], [4.381, 7.253, 19.363], [6.748, 0.74, 21.867], [8.159, 2.497, 21.384], [8.268, 9.566, 19.318], [0.388, 5.991, 21.583], [10.57, 4.238, 23.398], [1.692, 4.321, 19.809], [1.502, 0.74, 21.874], [9.417, 5.987, 22.97], [4.974, 4.517, 15.934], [1.778, 0.828, 19.728], [6.751, 7.74, 21.866], [7.082, 9.224, 17.574], [6.215, 4.66, 14.248], [6.79, 0.67, 19.58], [4.444, 2.048, 18.205], [2.91, 2.486, 21.392], [8.172, 5.855, 19.183], [5.632, 2.491, 21.579], [5.669, 4.039, 17.869], [9.462, 4.202, 19.492], [5.472, 0.272, 13.479], [0.545, 4.278, 12.279], [6.629, 0.269, 15.553], [0.435, 1.16, 16.957], [1.581, 2.818, 17.717], [8.277, 8.452, 15.36], [10.038, 6.737, 13.959], [4.334, 7.237, 16.503], [2.01, 10.19, 11.545], [1.405, 0.74, 13.241], [3.642, 10.226, 14.332], [9.299, 0.841, 12.573], [5.726, 8.869, 12.914], [1.614, 6.697, 13.198], [2.983, 9.18, 16.125], [9.611, 4.51, 13.999], [8.291, 2.126, 15.983], [0.398, 4.545, 15.629], [3.269, 3.959, 12.217]]}, "run_times": ["melt and quench of 2 cells with the learned potential PET-MAD, 64 runs (163 atoms): 2,110 to 5,695 s each on 4 vCPUs (AMD EPYC, Intel Xeon).", "r²SCAN relaxation in VASP, 128 runs (163 atoms): 940 to 15,876 s each on 16 vCPUs (AMD EPYC, Intel Xeon).", "HSE06 single point in VASP, 4 runs (163 atoms): 1,570 to 2,206 s each on 16 vCPUs (AMD EPYC)."]}